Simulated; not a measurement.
{"formula": "GdFe2", "space_group": "Fd-3m", "property": "optical response and colour of a metal", "method": {"name": "r²SCAN", "program": "dft", "known_error": "In our tests on 21 metals, its reflectance near 633 nm missed the measured one by 4 percentage points in the median, but by 19 to 28 in copper, TiN and AuAl₂, and in an earlier test by 38 in VN."}, "notes": ["The spectrum is that of independent particles, without local fields or spin–orbit coupling. The free electrons' damping isn't calculated, but taken as 0.1 eV. The transitions between bands are smeared by 0.1 eV, and their lifetimes, which would smooth peaks and dips, are left out.", "A reflectance is a flat surface's at normal incidence, and the colour is that of its mirror reflection in daylight. They and ε are means over polarisations. The film is free-standing and has that mean ε, and the sunlight is AM1.5G. The sphere is far smaller than the wavelength, and a value for a range is a mean over photon energy. The dip is the lowest clear local minimum from 390 to 750 nm, and its place is only rough.", "These are the figures of the magnetic order that is given, and can change much with that order. The plasma energy and colour can be far off if the moments are false. r²SCAN misplaces the f levels of Gd, so the transitions from or to them are unreliable.", "The lowest plasmon is taken as the first energy at which ε₁ rises through zero with an ε₂ under 2, or under 5 if that zero is sharp. The strongest peak of energy loss can lie far higher. Over 8 eV ε₁ often grazes zero, so the plasmon can be many eV wide, and another zero could have counted. Its energy hasn't been tested against measurement.", "The remaining notes are on the crystal's structure and ground state.", "r²SCAN puts the magnetic metals Cr, Fe and Co too low in energy beside many of their compounds, so one that has been made can seem unstable, most of all where that element is among its competing phases.", "r²SCAN can give a metal moments that are too large, or that the real one lacks, and can choose the wrong order."], "values": {"unscreened_plasma_energy_of_free_electrons_eV": 3.3, "lowest_plasmon_eV": 8.59, "interband_onset_eV": null, "reflectance_percent": {"450 nm": 50, "550 nm": 58, "633 nm": 57, "650 nm": 56}, "permittivity_at_633_nm": {"ε1": 0.77, "ε2": 25}, "dip_in_reflectance": {"wavelength_nm": 450, "reflectance_percent": 50}, "interband_ε2": {"0.5 eV": 49, "0.75 eV": 44, "1 eV": 34, "1.25 eV": 35, "1.5 eV": 28, "2 eV": 25, "3 eV": 17, "5 eV": 7.2}, "colour_CIELAB": {"L*": 80, "a*": -2, "b*": 6, "C*": 6}, "sunlight_absorbed_by_an_opaque_piece_percent": 42, "daylight_through_a_10_nm_film_percent": 20, "absorption_of_a_small_sphere_in_water_um2_per_um3": {"400 to 700 nm": 14, "700 to 1350 nm": 4.5}, "mean_interband_ε2_from_800_to_2500_nm": 38}, "structure": {"origin_choice": 2, "cell": {"a": 7.383}, "sites": [["Gd", "8a", 0.125, 0.125, 0.125], ["Fe", "16d", 0.5, 0.5, 0.5]], "relaxed_in": "r²SCAN", "starting_structure": "a calculated one from the Materials Project"}, "ground_state": {"method": "r²SCAN", "program": "dft", "energy_above_hull_meV_per_atom": 8, "magnetic_order": "ferrimagnetic"}, "notes_on_the_results": {"notes": ["The mean ε₁ first rises through zero at 0.46 eV, but with an ε₂ of 56 that is too damped to count as a plasmon. The lowest zero that is sharp, or has little loss, is the plasmon at 8.59 eV.", "The mean ε₂ of the transitions between bands is already over 1 at 0.3 eV, the lowest energy that is looked at, so no onset is given. A clear window, in which it stays under 1 just above the plasmon, is looked for only where the plasmon lies under 5 eV.", "The absorption of a small sphere of it in water has no strong, clear peak between 0.5 and 5 eV, but rises to 74 μm² per μm³ by 5 eV. The sphere's plasmon needs ε₁ near −3.5 and a small ε₂."]}, "run_times": {"this_property": ["r²SCAN single point with independent-particle optics (6 atoms, 1,024 k-points, 75 empty bands, spin-polarised): 7.1 min on 4 vCPUs (AMD EPYC)."]}}